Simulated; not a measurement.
{"formula": "SrSn(PO4)2", "space_group": "C2/m", "property": "band gap under pressure", "method": {"name": "r²SCAN, from cells of slightly less and more volume with the shape and atoms relaxed, at 0 K", "program": "dft", "known_error": "In our tests of r²SCAN on nine mostly stiff crystals without moments, the gap's dE/d ln V was on average 1.0 eV from the measured one and its dE/dP 7 meV per GPa, though a soft crystal's error per GPa can be many times that."}, "notes": ["The slopes leave out spin–orbit coupling, which can change them.", "The remaining notes are on the crystal's structure and ground state.", "The gap in r²SCAN is typically 20 to 30% too narrow, by our tests."], "structure": {"cell": {"a": 8.074, "b": 5.26, "c": 7.539, "beta": 93.51}, "sites": [["Sr", "2a", 0, 0, 0], ["Sn", "2c", 0, 0, 0.5], ["P", "4i", 0.3685, 0, 0.7183], ["O", "4i", 0.2453, 0, 0.5559], ["O", "4i", 0.2996, 0, 0.8993], ["O", "8j", 0.0204, 0.2591, 0.2977]], "relaxed_in": "r²SCAN", "starting_structure": "a calculated one from the Open Quantum Materials Database"}, "values": {"gap_slope_with_pressure_meV_per_GPa": 74.5, "gap_slope_with_log_volume_eV": -4.77, "least_direct_gap_slope_with_log_volume_eV": -4.39, "hydrostatic_bulk_modulus_GPa": 64.0}, "ground_state": {"method": "r²SCAN", "program": "dft", "energy_above_hull_meV_per_atom": 0, "band_gap_eV": 4.61, "band_gap_with_spin_orbit_eV": 4.62, "magnetic_order": "none"}, "notes_on_the_results": {"notes": ["With 2% less and more volume (steps of 0.02 in ln V), and the shape and atoms relaxed, the pressure changes by +1.33 and −1.23 GPa, which is a bulk modulus of 64.0 GPa. Each 1% of volume changes a by 0.52%, b by 0.10% and c by 0.36%, and the angles too.", "The r²SCAN gap changes by +96 meV when squeezed and by −95 meV when stretched, so dE/d ln V is −4.77 eV and dE/dP is 74.5 meV per GPa.", "The least direct gap changes by +88 meV when squeezed and by −88 meV when stretched, so its dE/d ln V is −4.39 eV and its dE/dP is 68.6 meV per GPa."]}, "run_times": {"this_property": ["r²SCAN relaxation in a fixed cell, 7 runs (12 atoms, 256 k-points): from 9 s (2 steps) to 19 s (5 steps) on 16 vCPUs (AMD EPYC), summing to 97 s.", "r²SCAN single point with band energies, 3 runs (12 atoms): from 11 s (64 k-points, bands at 42 k-points) to 11 s (63 k-points, bands at 53 k-points) on 4 vCPUs (AMD EPYC), summing to 33 s.", "Together these used 28 vCPU-minutes."]}}